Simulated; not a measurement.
{"material": "amorphous W₆₈Al₁₄B₁₂Zr₆", "nominal_atomic_percent": {"Al": 14.0, "B": 12.0, "W": 68.0, "Zr": 6.0}, "how_its_cells_were_made": "The learned potential PET-MAD-S 1.6 cooled 6 melts of about 100 atoms (starting temperature 4500 K) at 120 K/ps, with its pressure corrected to DFT's, to 45% of their starting temperature, and then to 300 K in a few ps. VASP, in r²SCAN at one k-point, without spin, then relaxed each glass's atoms and volume at 0 K. So fast a quench leaves more disorder than a real glass has, and the composition may really crystallise or unmix.", "cell": "Number 6 of 6. One cell's values scatter about the glass's.", "atoms_in_the_cell": {"Al": 14, "B": 12, "W": 68, "Zr": 6}, "structure": {"method": "A learned potential's quench, relaxed in r²SCAN by VASP.", "cubic_cell_side_angstrom": 11.534, "positions_angstrom": {"Al": [[2.81, 6.06, 8.93], [10.82, 6.34, 1.33], [10.49, 7.43, 10.58], [7.89, 10.14, 7.86], [0.79, 10.74, 9.16], [3.21, 0.04, 8.73], [3.28, 1.41, 10.84], [8.36, 7.37, 0.9], [6.08, 5.46, 9.49], [5.07, 7.71, 8.91], [7.93, 0.32, 10.18], [6.4, 2.96, 2.16], [6.62, 9.51, 5.31], [4.89, 7.47, 4.86]], "B": [[9.44, 4.61, 4.24], [1.28, 0.12, 11.23], [0.85, 10.03, 5.34], [10.36, 2.33, 1.32], [11.19, 11.28, 5.06], [4.47, 1.23, 4.32], [1.14, 3.58, 8.2], [5.25, 10.52, 0.94], [8.78, 11.14, 2.49], [4.82, 2.9, 10.15], [10.69, 3.9, 5.36], [6.63, 4.82, 6.68]], "W": [[8.94, 8.35, 5.63], [8.81, 5.45, 10.62], [6.22, 0.69, 6.24], [8.06, 9.16, 3.04], [4.91, 4.97, 3.34], [6.95, 7.17, 7.06], [10.14, 0.56, 8.59], [11.43, 5.14, 9.51], [4.24, 3.43, 0.91], [5.89, 3.03, 4.88], [1.46, 3.34, 5.8], [2.27, 10.11, 6.9], [11.48, 4.09, 0.41], [8.37, 4.77, 8.25], [0.77, 1.98, 9.91], [10.8, 10.02, 6.98], [5.04, 9.97, 7.47], [5.57, 0.97, 8.98], [0.75, 9.28, 11.24], [1.12, 1.13, 7.39], [3.77, 1.58, 6.45], [9.67, 2.76, 10.47], [0.27, 7.8, 5.56], [10.58, 0.24, 11.53], [2.05, 4.99, 1.89], [2.5, 9.12, 3.99], [8.28, 1.4, 1.05], [6.57, 6.92, 2.75], [2.95, 8.9, 9.69], [8.32, 3.36, 5.92], [3.78, 7.08, 2.22], [3.25, 9.28, 0.89], [7.56, 10.19, 0.68], [8.07, 1.87, 8.06], [10.91, 9.55, 3.85], [3.21, 3.01, 8.47], [7.65, 7.83, 9.85], [10.75, 1.69, 5.64], [1.49, 6.73, 11.29], [4.02, 6.27, 11.27], [6.28, 5.39, 0.67], [1.24, 10.68, 1.84], [10.73, 0.57, 2.86], [5.79, 8.26, 0.28], [3.24, 3.05, 3.74], [9.84, 9.77, 9.81], [11.39, 3.07, 3.33], [5.88, 3.26, 7.9], [9.53, 6.96, 3.5], [0.73, 8.01, 8.55], [0.11, 5.51, 3.97], [3.1, 7.71, 6.86], [2.44, 4.09, 10.75], [4.33, 10.62, 5.03], [7.39, 5.75, 4.87], [1.0, 7.83, 2.44], [10.21, 9.29, 1.35], [5.21, 9.32, 2.83], [5.28, 10.24, 10.2], [10.61, 3.29, 7.7], [5.71, 1.09, 0.25], [3.79, 0.25, 2.28], [2.52, 6.2, 4.51], [9.66, 7.6, 8.09], [0.98, 5.65, 6.98], [7.06, 3.18, 10.65], [9.89, 5.78, 6.22], [8.68, 2.23, 3.52]], "Zr": [[1.82, 0.61, 4.38], [6.49, 0.27, 3.2], [8.78, 4.45, 1.78], [1.55, 1.97, 1.38], [8.76, 11.35, 5.26], [4.15, 4.93, 6.37]]}}, "density": {"method": "The volume that VASP's r²SCAN gave after the learned potential's quench.", "known_error": "Against 31 measured amorphous metals it was 3% high on average, and its root-mean-square error in a change was 9%.", "g_per_cm3": 14.7}, "resistivity": {"method": "Calculated by the Kubo–Greenwood formula, in r²SCAN without spin, by our plane-wave PAW DFT code, at 500 eV on a shifted 3×3×3 mesh. The formula's delta function is broadened to a half-width of 0.1 eV at 1/e of its height. The conductivity is averaged over the axes. The structure is VASP's relaxed one, with no thermal motion, so the temperature enters only by the Fermi function. Spin–orbit coupling, localisation beyond the cell, and a real sample's impurities, voids and surfaces are left out.", "known_error": "It narrowly missed our bar on 93 measured amorphous metals with under 40% of Mn, Fe and Co. It was about 10% low on average, and the root-mean-square error of the logarithm was 26% (32% among films), against 53% for one constant. By a split made afterwards, the 71 that are based on transition metals give 21% against 28%, with 83% of clearly different pairs in the right order, where our bar is 85%. All ten that measure over 300 µΩ cm came out at 0.4 to 0.7 of that. Only one of the 93 held nitrogen, and none was a boride or phosphide of an early transition metal.", "cautions": ["Some of these results are doubtful; see the notes after them."], "at_300_k_microohm_cm": 186.0, "at_other_broadenings_microohm_cm": {"0.05 eV": 194.0, "0.2 eV": 182.0, "0.4 eV": 172.0}, "notes_on_the_results": {"cautions": ["In this cell, the program found no broadening at which the conductivity is level at 300 K.", "Among the checked alloys that were calculated at 100 to 200 µΩ cm, one constant did as well as this method (22%), so a small difference from another such alloy may not be real."]}}, "density_of_states": {"method": "Our sums over the same levels, in r²SCAN without spin, by our plane-wave PAW DFT code, each broadened by exp(−x²/s²) with s = 0.15 eV, and counting both spins.", "known_error": "It wasn't checked against measurements. A measured Sommerfeld coefficient is larger than the bare one, by the electrons' coupling to vibrations and spins.", "at_the_fermi_level_per_ev_and_atom": 0.51}, "run_times": ["r²SCAN ground state and Kubo–Greenwood sums in our DFT code (100 atoms): 175 s on 16 vCPUs (AMD EPYC)."]}